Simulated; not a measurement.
{"material": "amorphous SiO₂/largely crystalline HfO₂ with an oxide layer of 75% Mo and 25% Te", "family": "dipole layers between amorphous silica and largely crystalline hafnia", "design": {"dopant": "Te", "codopant": "Mo", "share": 75}, "added_cations_1e14_per_cm2": {"Mo": 5.44, "Te": 1.81}, "method": "Learned potentials made this structure. NEP89 quenched the two films, and PET-MAD relaxed them, and then, with every mass set to 25 u, melted the middle of the stack at 5000 K, held it at 3200 K for 4.5 ps, cooled it to 1400 K in 9 ps and then to 100 K, and relaxed it. r²SCAN at 500 eV (PAW, Γ point, dipole correction) then relaxed it for up to 12 steps, towards 0.12 eV/Å. Atoms tagged 0 stayed where the potentials put them, and those tagged 2 moved as one body. The undoped stacks' and crystalline oxides' values were calculated beforehand in the DFT code, with the same PAW files. A threshold shift is the vacuum step of a blank, which is the same stack with a layer of HfO₂, less this stack's.", "check_against_measurements": "This method missed its check: for six elements, differences between mean shifts were 0.32 V off, where 0.25 was allowed and predicting no change gives 0.44. That supports a large change's direction, and not its size. The other quantities are unchecked. No measured shift was compared for Mo. No measured shift was compared for Te.", "limits": "There is no silicon channel, gate metal or fixed charge, and the layer was put at the interface by hand. The potentials have no explicit long-range electrostatics. PET-MAD's energies favour large dipoles more than r²SCAN's do, so it probably exaggerates differences between layers. The slab's free faces can set its gap. The melt's height is fixed by an assumed volume for each oxide, which the added thickness mostly repeats.", "note": "This is one small glass. Its step scatters from glass to glass by 0.6 to 1.2 V, depending on the layer, so only the mean of many is a prediction. A state's shares are as the DFT code divides it among the atoms, and another division would give other shares.", "zero_of_the_shifts": "The blank only adds HfO₂ to HfO₂, which should shift nothing, yet its vacuum step lies 0.26 ± 0.05 V from that of the stack with no layer, for an unknown cause. So the zero of these shifts is unsure by about that much, and those from the blank were mostly more negative than the measured ones.", "threshold_shift_of_all_cells_V": {"mean": -0.479, "standard_error": 0.072, "cells": 123, "mean_from_the_stack_with_no_layer": -0.195}, "r2SCAN": {"vacuum_step_hafnia_less_silica_eV": -1.026, "slab_gap_eV": 2.899, "highest_filled_state_shares": {"O": 0.95, "Si": 0.0, "Hf": 0.04, "Te": 0.0, "Mo": 0.0}, "lowest_empty_state_shares": {"O": 0.42, "Si": 0.0, "Hf": 0.02, "Te": 0.01, "Mo": 0.55}, "threshold_shift_V": -0.676, "largest_force_left_eV_per_angstrom": 0.103, "dopants": {"Mo": {"effective_coordination_number": 3.79, "oxygen_bond_angstrom": 1.783, "share_of_its_oxygens_on_Si": 0.17, "share_of_its_oxygens_on_Hf": 0.35}, "Te": {"effective_coordination_number": 3.83, "oxygen_bond_angstrom": 1.989, "share_of_its_oxygens_on_Si": 0.0, "share_of_its_oxygens_on_Hf": 0.83}}, "Si_O_Si_bridges": 46, "oxygens_on_one_Si": 4, "O_O_bonds": 0}, "structure_from_the_learned_potentials": {"cell_angstrom": [10.5, 10.5, 30.0], "elements": "O O O O O Si Si Si Si O Si Si O O O O O O O O Si Si O O Si Si O O O O Si O O Si Si O O Si O O Si Si Si Si O Si O O O O O O Si Si O O O Si O O O O O Si O O O O O Si O O Hf O Hf Hf Hf Hf O O O O O O O O O O O Hf O O O O O O O O O O O O O O Hf Hf Hf O O O O O Hf Hf Hf O O O O O Hf Hf Hf Hf Hf Hf O Hf O Hf Hf O O O O O Hf Hf O O Hf O O O O O O O O O O O O O Te O O Mo O O O Mo Mo Mo Mo O O O Te O O O O Mo", "tags": "011010011110010011100101011000111100001111111011100001110000000000111001221111211121211221222121121212211212212121211212122122221122111121222112111111111111111111111111111111", "positions_angstrom": [[1.5, 6.109, 8.357], [10.168, 2.039, 11.504], [9.769, 9.838, 11.564], [9.453, 1.032, 5.03], [0.07, 7.376, 11.999], [4.208, 8.184, 6.035], [9.647, 2.476, 5.825], [9.543, 6.276, 11.421], [0.458, 8.768, 11.26], [3.855, 9.198, 10.355], [7.643, 4.012, 9.28], [3.072, 6.487, 8.224], [7.533, 4.379, 7.727], [9.865, 4.768, 11.928], [8.498, 3.562, 5.412], [2.8, 2.696, 7.349], [2.283, 1.53, 9.657], [1.284, 3.754, 10.54], [5.793, 7.543, 10.966], [9.347, 2.106, 7.388], [7.524, 4.675, 6.14], [10.223, 3.555, 10.914], [7.769, 8.031, 7.469], [3.881, 3.475, 10.724], [6.704, 9.218, 7.499], [0.233, 7.068, 8.744], [8.04, 6.635, 11.907], [3.265, 4.152, 5.265], [8.193, 6.123, 5.756], [9.105, 8.671, 5.229], [2.463, 2.68, 10.788], [5.763, 2.681, 12.334], [9.143, 0.635, 9.514], [6.471, 1.814, 11.162], [9.963, 10.041, 5.542], [0.976, 9.902, 5.022], [5.645, 8.907, 6.314], [2.952, 1.328, 8.214], [5.498, 0.598, 10.808], [2.431, 1.883, 12.203], [6.649, 6.21, 11.21], [4.172, 7.679, 10.866], [9.225, 0.775, 11.111], [4.735, 3.894, 12.056], [9.709, 6.33, 9.776], [2.338, 2.895, 5.793], [7.802, 1.132, 11.752], [3.61, 6.656, 9.744], [7.05, 5.364, 9.912], [3.351, 7.867, 7.388], [0.69, 3.065, 5.661], [9.98, 10.101, 7.164], [4.397, 5.188, 5.903], [4.917, 10.193, 9.627], [5.954, 9.196, 8.914], [5.637, 5.241, 12.026], [5.934, 4.643, 5.7], [2.359, 10.478, 5.637], [3.961, 5.355, 7.472], [3.424, 9.337, 5.215], [2.252, 0.192, 7.27], [2.692, 1.472, 5.043], [4.458, 0.77, 8.478], [8.807, 7.499, 6.362], [10.143, 7.243, 7.225], [4.354, 6.725, 5.288], [0.669, 8.402, 9.651], [9.173, 3.664, 9.692], [6.774, 2.747, 9.849], [9.003, 0.622, 7.945], [7.481, 0.161, 7.516], [3.572, 7.25, 12.32], [3.916, 5.041, 24.549], [5.066, 3.29, 24.974], [8.152, 8.572, 20.874], [5.633, 3.252, 19.607], [0.249, 6.85, 19.629], [0.237, 10.207, 19.532], [10.316, 3.3, 24.978], [5.249, 5.913, 14.729], [6.755, 10.246, 21.297], [9.236, 3.45, 20.894], [2.624, 3.298, 24.924], [4.66, 10.329, 17.399], [5.387, 5.042, 23.16], [1.422, 5.13, 19.318], [6.755, 6.992, 21.27], [5.386, 8.543, 23.157], [10.313, 10.299, 24.973], [5.486, 10.368, 19.632], [7.871, 10.298, 24.923], [7.913, 8.547, 22.966], [5.387, 1.545, 23.155], [4.094, 3.257, 21.032], [2.621, 10.295, 24.92], [9.324, 6.854, 21.158], [4.234, 1.675, 19.022], [2.665, 1.55, 22.965], [1.486, 8.496, 19.526], [2.664, 8.549, 22.961], [9.885, 1.57, 19.414], [5.063, 10.294, 24.97], [5.061, 6.792, 24.972], [4.213, 8.249, 14.977], [5.599, 6.936, 19.384], [1.252, 10.3, 23.447], [2.836, 1.549, 20.861], [7.914, 5.046, 22.968], [10.312, 6.796, 24.974], [1.769, 2.982, 17.997], [7.869, 6.8, 24.923], [6.784, 1.542, 19.444], [6.505, 3.294, 23.448], [8.27, 1.584, 20.844], [1.255, 3.3, 23.449], [6.666, 3.783, 17.669], [6.798, 8.701, 19.237], [7.916, 1.549, 22.967], [9.287, 10.264, 21.04], [7.873, 3.297, 24.925], [2.838, 4.946, 20.827], [3.914, 8.543, 24.546], [9.164, 8.547, 24.551], [8.086, 5.172, 20.917], [6.501, 6.794, 23.449], [9.167, 5.046, 24.552], [2.62, 6.799, 24.916], [3.919, 1.544, 24.549], [4.032, 6.617, 20.74], [10.488, 3.512, 19.233], [6.502, 10.295, 23.448], [0.136, 8.549, 23.161], [1.482, 10.358, 21.325], [6.803, 3.228, 21.339], [4.075, 10.423, 21.074], [6.388, 8.674, 16.443], [9.168, 1.549, 24.552], [2.948, 8.508, 20.858], [0.137, 1.552, 23.161], [2.665, 5.044, 22.963], [1.25, 6.798, 23.445], [1.553, 6.732, 21.328], [1.504, 3.202, 21.15], [0.135, 5.048, 23.159], [0.624, 6.929, 17.458], [7.448, 6.646, 17.979], [9.183, 8.215, 16.215], [9.428, 8.475, 19.148], [2.585, 8.692, 17.008], [9.458, 3.637, 17.489], [2.03, 0.732, 19.106], [8.118, 5.206, 15.732], [3.981, 4.59, 18.914], [3.624, 4.33, 13.16], [3.07, 1.234, 17.454], [4.671, 6.925, 17.465], [0.533, 0.815, 14.061], [8.055, 4.847, 17.365], [0.388, 10.027, 17.372], [3.16, 0.225, 14.386], [9.292, 5.308, 19.186], [3.821, 6.093, 13.853], [1.932, 0.396, 13.23], [0.599, 8.472, 16.505], [4.306, 8.512, 16.66], [8.135, 10.284, 17.687], [4.354, 8.647, 19.394], [3.91, 2.987, 16.646], [2.883, 4.446, 17.359], [1.042, 8.569, 14.863], [2.519, 6.057, 14.952], [1.73, 9.458, 12.007], [6.421, 5.098, 19.767], [7.868, 8.633, 17.383]]}, "structure_after_r2SCAN": {"cell_angstrom": [10.5, 10.5, 30.0], "elements": "O O O O O Si Si Si Si O Si Si O O O O O O O O Si Si O O Si Si O O O O Si O O Si Si O O Si O O Si Si Si Si O Si O O O O O O Si Si O O O Si O O O O O Si O O O O O Si O O Hf O Hf Hf Hf Hf O O O O O O O O O O O Hf O O O O O O O O O O O O O O Hf Hf Hf O O O O O Hf Hf Hf O O O O O Hf Hf Hf Hf Hf Hf O Hf O Hf Hf O O O O O Hf Hf O O Hf O O O O O O O O O O O O O Te O O Mo O O O Mo Mo Mo Mo O O O Te O O O O Mo", "tags": "011010011110010011100101011000111100001111111011100001110000000000111001221111211121211221222121121212211212212121211212122122221122111121222112111111111111111111111111111111", "positions_angstrom": [[1.5, 6.109, 8.357], [10.153, 2.037, 11.485], [9.728, 9.83, 11.559], [9.453, 1.032, 5.03], [0.081, 7.382, 11.994], [4.208, 8.184, 6.035], [9.647, 2.476, 5.825], [9.551, 6.282, 11.419], [0.444, 8.786, 11.263], [3.843, 9.204, 10.332], [7.617, 4.024, 9.285], [3.072, 6.487, 8.224], [7.533, 4.379, 7.727], [9.862, 4.771, 11.926], [8.498, 3.562, 5.412], [2.8, 2.696, 7.349], [2.295, 1.544, 9.66], [1.262, 3.76, 10.512], [5.786, 7.553, 10.972], [9.347, 2.106, 7.388], [7.524, 4.675, 6.14], [10.207, 3.558, 10.907], [7.769, 8.031, 7.469], [3.857, 3.513, 10.749], [6.704, 9.218, 7.499], [0.235, 7.074, 8.746], [8.046, 6.644, 11.894], [3.265, 4.152, 5.265], [8.193, 6.123, 5.756], [9.105, 8.671, 5.229], [2.449, 2.701, 10.788], [5.729, 2.687, 12.35], [9.13, 0.635, 9.513], [6.442, 1.83, 11.173], [9.963, 10.041, 5.542], [0.976, 9.902, 5.022], [5.645, 8.907, 6.314], [2.952, 1.328, 8.214], [5.482, 0.605, 10.81], [2.392, 1.914, 12.206], [6.647, 6.223, 11.213], [4.17, 7.692, 10.843], [9.2, 0.776, 11.11], [4.72, 3.92, 12.083], [9.713, 6.329, 9.773], [2.338, 2.895, 5.793], [7.781, 1.152, 11.75], [3.627, 6.652, 9.732], [7.029, 5.386, 9.903], [3.351, 7.867, 7.388], [0.69, 3.065, 5.661], [9.98, 10.101, 7.164], [4.397, 5.188, 5.903], [4.916, 10.197, 9.624], [5.958, 9.199, 8.917], [5.647, 5.248, 12.036], [5.934, 4.643, 5.7], [2.359, 10.478, 5.637], [3.961, 5.355, 7.472], [3.424, 9.337, 5.215], [2.252, 0.192, 7.27], [2.692, 1.472, 5.043], [4.458, 0.77, 8.478], [8.807, 7.499, 6.362], [10.143, 7.243, 7.225], [4.354, 6.725, 5.288], [0.659, 8.412, 9.653], [9.143, 3.673, 9.699], [6.74, 2.769, 9.861], [9.003, 0.622, 7.945], [7.481, 0.161, 7.516], [3.535, 7.275, 12.278], [3.686, 5.316, 24.43], [4.836, 3.565, 24.855], [7.922, 8.843, 20.762], [5.404, 3.526, 19.476], [0.021, 7.109, 19.524], [-0.003, 10.476, 19.384], [10.086, 3.575, 24.859], [5.218, 6.093, 14.708], [6.528, 10.531, 21.182], [9.002, 3.732, 20.776], [2.394, 3.573, 24.806], [4.433, 10.616, 17.29], [5.157, 5.316, 23.041], [1.19, 5.393, 19.216], [6.521, 7.272, 21.148], [5.156, 8.818, 23.039], [10.083, 10.574, 24.854], [5.252, 10.647, 19.524], [7.641, 10.572, 24.805], [7.683, 8.822, 22.847], [5.157, 1.82, 23.036], [3.864, 3.536, 20.909], [2.392, 10.57, 24.802], [9.092, 7.118, 21.048], [3.995, 1.946, 18.915], [2.436, 1.825, 22.847], [1.248, 8.757, 19.402], [2.434, 8.824, 22.842], [9.676, 1.841, 19.322], [4.833, 10.569, 24.852], [4.831, 7.067, 24.854], [4.084, 8.417, 14.827], [5.379, 7.213, 19.275], [1.022, 10.575, 23.329], [2.597, 1.823, 20.739], [7.685, 5.321, 22.85], [10.082, 7.071, 24.855], [1.535, 3.225, 17.958], [7.64, 7.075, 24.805], [6.563, 1.814, 19.317], [6.275, 3.569, 23.33], [8.04, 1.852, 20.73], [1.025, 3.575, 23.331], [6.41, 4.081, 17.541], [6.577, 8.996, 19.127], [7.686, 1.824, 22.848], [9.057, 10.522, 20.9], [7.643, 3.572, 24.806], [2.617, 5.222, 20.72], [3.684, 8.818, 24.428], [8.934, 8.822, 24.433], [7.847, 5.443, 20.803], [6.271, 7.068, 23.33], [8.938, 5.321, 24.434], [2.39, 7.074, 24.798], [3.689, 1.818, 24.43], [3.796, 6.888, 20.621], [10.251, 3.774, 19.124], [6.273, 10.57, 23.329], [-0.094, 8.824, 23.043], [1.248, 10.626, 21.198], [6.574, 3.492, 21.214], [3.845, 10.709, 20.968], [6.197, 8.991, 16.368], [8.938, 1.824, 24.434], [2.707, 8.796, 20.737], [-0.092, 1.827, 23.043], [2.435, 5.318, 22.845], [1.02, 7.072, 23.326], [1.32, 7.008, 21.21], [1.274, 3.471, 21.04], [-0.094, 5.323, 23.041], [0.436, 7.153, 17.34], [7.198, 6.924, 17.89], [9.008, 8.481, 16.168], [9.19, 8.711, 19.018], [2.42, 8.947, 16.851], [9.193, 3.862, 17.404], [1.834, 0.94, 18.98], [7.957, 5.497, 15.655], [3.749, 4.884, 18.788], [3.628, 4.372, 13.198], [2.853, 1.45, 17.338], [4.481, 7.213, 17.338], [0.417, 0.954, 14.02], [7.826, 5.123, 17.279], [0.195, 10.282, 17.231], [3.016, 0.333, 14.449], [9.05, 5.59, 19.049], [3.789, 6.168, 13.825], [1.824, 0.463, 13.247], [0.473, 8.706, 16.418], [4.167, 8.767, 16.492], [8.023, 10.555, 17.612], [4.133, 8.922, 19.298], [3.652, 3.241, 16.578], [2.61, 4.674, 17.279], [0.829, 8.741, 14.749], [2.479, 6.2, 14.91], [1.693, 9.519, 12.006], [6.176, 5.366, 19.672], [7.697, 8.914, 17.309]]}, "run_times": ["melt and quench of 2 cells with the learned potential PET-MAD, 64 runs (174 atoms): 2,649 to 7,517 s each on 4 vCPUs (AMD EPYC, Intel Xeon).", "r²SCAN relaxation, 128 runs (174 atoms): 119 to 996 s each on 16 vCPUs (AMD EPYC, Intel Xeon).", "HSE06 single point, 4 runs (174 atoms): 611 to 1,104 s each on 16 vCPUs (AMD EPYC, Intel Xeon)."]}